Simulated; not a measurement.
{"formula": "MnThSe3", "space_group": "Cmcm", "property": "dielectric response", "method": {"name": "r²SCAN finite displacements for the vibrations and the Born charges, by forces and Berry phases, and PBEsol+U (U = 3.9 eV on Mn) perturbation theory for the electronic permittivity, at 0 K, in its magnetic order and averaged over that order's domains", "program": "dft", "known_error": "In our tests on magnetic insulators, nearly all with a U, PBEsol's electronic permittivity on its own structures was typically 17% above the measured one (17 crystals, whose mean errors ran from 5 to 40%), and in CrN, where it stood in as it does here, both permittivities were about 35% above those of one measured film."}, "notes": ["The indices and the reflectance, at normal incidence, hold well below the gap and above the vibrations, and the polarisability is by Clausius and Mossotti's relation. A single permittivity is a mean over directions, and the single index and the reflectance follow from the mean electronic permittivity. The principal indices are listed lowest first, and the birefringence is their spread.", "Tensors have x along a and y in the plane of a and b, and a Born tensor is that of the atom at its site's listed position, with a row for each direction of the field. An element's sites are numbered in the structure's order.", "The listed frequencies are harmonic, at Γ and transverse, with each degenerate set given once. Stability away from Γ wasn't calculated.", "The values leave out spin–orbit coupling.", "The remaining notes are on the crystal's structure and ground state.", "A non-collinear magnetic order, of which none was calculated, may be lower.", "r²SCAN can choose the wrong magnetic order, or give one to a crystal that really has none."], "caution": "Some of these results are doubtful; see the notes after them.", "structure": {"cell": {"a": 4.056, "b": 12.742, "c": 9.34}, "sites": [["Mn", "4a", 0, 0, 0], ["Th", "4c", 0, 0.2502, 0.25], ["Se", "4c", 0, 0.9177, 0.25], ["Se", "8f", 0, 0.3566, 0.5586]], "relaxed_in": "r²SCAN", "starting_structure": "a measured one from the Crystallography Open Database"}, "values": {"static_permittivity": 26.9, "electronic_permittivity": 10.3, "ionic_permittivity": 16.6, "refractive_index": 3.21, "principal_refractive_indices": [3.123, 3.242, 3.255], "birefringence": 0.132, "reflectance_below_the_gap": 0.275, "electronic_polarisability_Å3_per_formula_unit": 21.8, "static_permittivity_tensor": [[35.6, 0, 0], [0, 22.7, 0], [0, 0, 22.3]], "electronic_permittivity_tensor": [[10.6, 0, 0], [0, 9.75, 0], [0, 0, 10.5]], "born_charges_e": [{"site": "Mn", "mean": 2.86, "tensor": [[2.83, 0, 0], [0, 3.26, -0.58], [0, -0.19, 2.49]]}, {"site": "Th", "mean": 5.28, "tensor": [[6.09, 0, 0], [0, 4.28, 0], [0, 0, 5.48]]}, {"site": "Se1", "mean": -2.59, "tensor": [[-2.53, 0, 0], [0, -2.97, 0], [0, 0, -2.28]]}, {"site": "Se2", "mean": -2.78, "tensor": [[-3.2, 0, 0], [0, -2.29, 0.54], [0, 0.66, -2.84]]}], "infrared_active_frequencies_cm-1": [54, 79, 93, 112, 116, 125, 131, 137, 141, 165, 171, 214, 242], "permittivity_that_each_adds": [3.44, 1.12, 0.07, 3.31, 0.26, 4.45, 0.03, 0.46, 2.2, 0.77, 0.05, 0.16, 0.28], "other_optical_frequencies_cm-1": [53, 61, 73, 97, 114, 116, 122, 135, 139, 145, 146, 165, 180, 196], "highest_polar_longitudinal_frequency_cm-1": 256}, "ground_state": {"method": "r²SCAN", "program": "dft", "energy_above_hull_meV_per_atom": 6, "magnetic_order": "antiferromagnetic"}, "notes_on_the_results": {"notes": ["Perturbation theory here doesn't take r²SCAN with spin, so the electronic permittivity is PBEsol+U's, on the same structure. HSE06 gave no electronic permittivity. The response to a field didn't converge with the k-points of our usual mesh, and no finer one was run. So PBEsol stood in for HSE06, with a U of 3.9 eV on Mn. In our tests PBEsol+U's value was 8 to 34% above HSE06's in seven magnets, and 81% in one with a narrow gap, so it doesn't compare well with another crystal's in HSE06.", "Of the 16.6 that the ions add to the mean permittivity, 4.45 comes from the vibration at 125 cm⁻¹ (kinetic energy 54% Se and 45% Th), 3.44 from that at 54 cm⁻¹ (83% Mn and 11% Th) and 3.31 from that at 112 cm⁻¹ (56% Mn and 40% Se). The polar vibrations' mean frequency, weighted by what each adds and taken over inverse squares, is 88 cm⁻¹.", "The lowest optical vibration's kinetic energy is 90% Mn and 10% Se, and the highest one's 50% Mn and 50% Se.", "With so narrow a gap the electronic permittivity can be far off.", "Whether it has a gap depends on its magnetic state, since it is a metal in at least one other that was tried.", "The structure's symmetry forbids piezoelectricity.", "For comparison, the crystal was relaxed again and calculated wholly in PBEsol, with a U of 3.9 eV on Mn. Its volume there is 1.8% smaller. Its gap on the k-mesh is then 0.78 eV. That gives a mean electronic permittivity of 10.34 and a static one of 23.3, with the lowest vibration at 60 cm⁻¹. That relaxation, and any run in PBEsol with phonons or Berry phases, count in this record's times, but not in its values.", "A separate calculation in HSE06, on the structure that is given, and free to go on to a finer k-mesh, gave a mean electronic permittivity of 8.57.", "The remaining notes are on the crystal's structure and ground state.", "Without a U, the gap in r²SCAN of a compound with moments on an open d shell can be several times too narrow."]}, "run_times": {"this_property": ["r²SCAN finite-difference Γ-point phonons with their ground state (20 atoms, 48 k-points, spin-polarised): 14 min on 16 vCPUs (AMD EPYC).", "r²SCAN single point with Berry-phase polarisation, 18 runs (20 atoms, 120 k-points, spin-polarised): 4.3 to 22 min each on 4 vCPUs, summing to 2.7 h.", "HSE06 single point (20 atoms, 20 k-points, spin-polarised): 69 s on 16 vCPUs (AMD EPYC 9R45).", "HSE06 DFPT permittivity and Born charges with their ground state (20 atoms, 20 k-points, spin-polarised): 68 min on 32 vCPUs (AMD EPYC).", "PBEsol+U single point, 2 runs (20 atoms, spin-polarised): 36 s (20 k-points) and 49 s (80 k-points) on 4 vCPUs.", "PBEsol+U single point, 2 runs (20 atoms, spin-polarised): 22 s (80 k-points) and 34 s (96 k-points) on 16 vCPUs (AMD EPYC).", "PBEsol+U single point with band energies (20 atoms, 80 k-points, bands at 103 k-points, spin-polarised): 5 s on one H100 GPU.", "PBEsol+U single point with band energies, 2 runs (20 atoms, 80 k-points, spin-polarised): 63 s (bands at 10 k-points) and 81 s (bands at 31 k-points) on 4 vCPUs (AMD EPYC 9R45).", "PBEsol+U single point with band energies, 3 runs (20 atoms, 80 k-points, spin-polarised): from 28 s (bands at 10 k-points) to 62 s (bands at 103 k-points) on 16 vCPUs (AMD EPYC), summing to 2.1 min.", "PBEsol+U DFPT permittivity and Born charges with their ground state (20 atoms, 48 k-points, further k-points of its own for the field's response, spin-polarised): 4.7 min on 16 vCPUs (AMD EPYC).", "PBEsol+U relaxation (20 atoms, 40 k-points, spin-polarised, 6 steps): 32 s on 16 vCPUs (AMD EPYC).", "PBEsol+U DFPT Γ-point phonons, permittivity and Born charges with their ground state (20 atoms, 48 k-points, further k-points of its own for the field's response, spin-polarised): 8.2 min on 16 vCPUs (Intel Xeon 6975P-C).", "Together these used 56 vCPU-hours and 5 s of an H100."]}}